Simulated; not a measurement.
{"formula": "ZrO2", "space_group": "Pnma", "property": "relaxed structure and formation energy", "method": {"name": "r²SCAN", "program": "dft", "known_error": "On oxides and halides in our tests, it missed measured formation enthalpies by 0.07 eV per atom and volumes by 1% on average. Its competing phases and elements may have used any of our builds. Put on one zero, their energies agreed within 0.13 meV per atom in nine of ten, but about one magnetic run in fifty ended in another state."}, "notes": ["The hull is built from a list of measured and predicted phases of these elements, in the same method. Most of those were relaxed by a learned potential and then loosely by DFT, which in a few left the potential's cell as it was.", "In our tests the cohesive energies of 22 transition metals missed by 0.4 eV per atom on average, and a compound carries its elements' errors in proportion.", "A label such as Zr1 counts that element's sites, in the structure's order.", "The formation energy is relative to ω-Zr (lower in r²SCAN than its usual form) and O₂ molecules.", "The gap in r²SCAN is typically 20 to 30% too narrow, by our tests."], "caution": "Some of these results are doubtful; see the notes after them.", "values": {"formation_energy_eV_per_atom": -3.637, "energy_above_hull_meV_per_atom": 105, "cohesive_energy_eV_per_atom": 7.43, "band_gap_eV": 4.41, "gap_is_direct": true, "least_direct_gap_eV": 4.41, "density_g_per_cm3": 5.06, "volume_Å3_per_atom": 13.49, "magnetic_order": "none", "dimensions_of_bonding": 3, "is_polar": false, "nearest_neighbours_Å": {"Zr–O": 2.09}, "neighbours": {"Zr1": "6 O (1 at 2.09, 3 at 2.10 and 2 at 2.12 Å) [ZrO₆ octahedron, angles 77 to 102°]", "Zr2": "6 O (1 at 2.09, 4 at 2.11 and 1 at 2.12 Å) [ZrO₆ octahedron, angles 79 to 101°]", "O1": "3 Zr (1 at 2.09 and 2 at 2.11 Å)", "O2": "3 Zr (2 at 2.11 and 1 at 2.12 Å)", "O3": "3 Zr (1 at 2.09 and 2 at 2.12 Å)", "O4": "3 Zr at 2.10 Å"}, "shortest_distances_of_other_pairs_Å": {"Zr–Zr": 3.26}, "lowest_mixture_of_other_formulas": [{"formula": "Zr7O13", "space_group": "P-1", "share_of_atoms": 0.952, "formation_energy_eV_per_atom": -3.545, "structure_is_by_analogy": true}, {"formula": "O2", "space_group": "C2/m", "share_of_atoms": 0.048, "formation_energy_eV_per_atom": -0.028, "structure_is_from": "the Materials Project"}], "energy_above_that_mixture_meV_per_atom": -259}, "measured": ["Measured on ZrO2 (phase not stated): band gap 5.8 eV.", "Measured on ZrO2 (phase not stated): band gap 5.8 eV (indirect).", "Measured on ZrO2 (monoclinic, P21/c): cohesive energy 7.63 eV per atom (atomization enthalpy at 298 K, thermochemical cycle).", "Measured on ZrO2 (monoclinic, P21/c): cohesive energy 7.562 eV per atom (0 K).", "Measured on ZrO2 (phase not stated): cohesive energy 7.573 eV per atom (heats of formation).", "Measured on ZrO2 (phase not stated): density 5.76 g/cm³.", "Measured on ZrO2 (α, monoclinic, P21/c): density 5.68 g/cm³ (293 K).", "Measured on ZrO2 (baddeleyite, P21/c): density 5.89 g/cm³.", "Measured on ZrO2 (phase not stated): formation enthalpy -1101.3 kJ/mol, or -3.8047 eV/atom (298 K).", "Measured on ZrO2 (monoclinic, P21/c): formation enthalpy -1101 kJ/mol.", "Measured on ZrO2 (baddeleyite, P21/c): formation enthalpy -1097.5 kJ/mol, or -3.7915 eV/atom (298.15 K).", "Measured on ZrO2 (monoclinic, P21/c): smallest direct gap 5.3 eV (electron energy loss spectroscopy).", "Measured on ZrO2 (P21/c): volume 11.73 Å³/atom (298 K, diffraction).", "Measured on ZrO2 (P21/c): volume 11.74 Å³/atom (diffraction)."], "structure": {"cell": {"a": 20.037, "b": 3.264, "c": 4.949}, "sites": [["Zr", "4c", 0.071, 0.25, 0.001], ["Zr", "4c", 0.3101, 0.25, -0.0006], ["O", "4c", 0.1435, 0.25, 0.3045], ["O", "4c", 0.2365, 0.25, 0.6921], ["O", "4c", 0.3851, 0.25, 0.2925], ["O", "4c", 0.4767, 0.25, 0.6861]], "relaxed_in": "r²SCAN", "before_relaxation": {"source": "a calculated one from the Materials Project", "space_group": "Pnma", "cell": {"a": 20.084, "b": 3.287, "c": 5.048}, "sites": [["Zr", "4c", 0.0694, 0.25, 0.0749], ["Zr", "4c", 0.3106, 0.25, 0.0758], ["O", "4c", 0.138, 0.25, 0.3929], ["O", "4c", 0.2393, 0.25, 0.7561], ["O", "4c", 0.3809, 0.25, 0.384], ["O", "4c", 0.4875, 0.25, 0.7072]]}}, "notes_on_the_results": {"notes": ["DFT reaches this structure both by itself and after a learned potential has taken the relaxation's first steps. No distortion of lower symmetry was looked for, except any that an order of spins or orbitals brings, so the crystal may be unstable against one.", "The crystal's relaxation moved far from the starting structure.", "Through its 6 O, Zr1 shares edges with 4 Zr, and corners with 4 Zr (Zr–O–Zr 129°). Through its 6 O, Zr2 shares edges with 2 Zr, and corners with 8 Zr (Zr–O–Zr 129°).", "The crystal lies 105 meV per atom above another structure of this formula, a measured one (COD 2300296) in space group P2_1/c. That structure has a formation energy of −3.742 eV per atom and 11.8 Å³ per atom, and is listed with 12 atoms in its primitive cell. On its own mesh of k-points, that structure's gap is 4.2 eV in r²SCAN.", "No moments survive from a start with parallel spins.", "The band gap is direct, at Γ."]}, "run_times": {"relaxation_and_ground_state": ["The learned potential PET-MAD, first guess at the structure, which DFT may not use (24 atoms): 18 s on 4 vCPUs (AMD EPYC).", "r²SCAN single point, 3 runs (24 atoms): from 12 s (30 k-points, spin-polarised) to 17 s (112 k-points) on 4 vCPUs (AMD EPYC), summing to 45 s.", "r²SCAN relaxation (24 atoms, 30 k-points, 8 steps): 13 s on 16 vCPUs (Intel Xeon).", "r²SCAN relaxation (24 atoms, 20 k-points, 7 steps): 16 s on 4 vCPUs (AMD EPYC).", "r²SCAN single point with band energies (24 atoms, 30 k-points, bands at 78 k-points): 16 s on 16 vCPUs (Intel Xeon).", "r²SCAN single point with band energies (24 atoms, 30 k-points, bands at 14 k-points): 9 s on 4 vCPUs (AMD EPYC).", "Together these used 14 vCPU-minutes."]}}